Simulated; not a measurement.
{"title": "First ligand exchange, on hydroxylated β-Ga₂O₃(010), with 5.8 terminal OH and 5.8 bridging OH per nm²: SnBr₄ binds at O–H and loses Br as HBr", "sort": "first ligand exchange", "process": "Steps of this sort occur in a precursor's half-cycle of atomic layer deposition. These molecules and this surface are one of many combinations that were calculated for comparison, and need not be a working process.", "equation": "O–H* + SnBr₄ → O–SnBr₃* + HBr", "notation": "A star marks what is bound to the surface.", "surface": "hydroxylated β-Ga₂O₃(010), with 5.8 terminal OH and 5.8 bridging OH per nm²", "molecules": ["SnBr₄, tin tetrabromide", "HBr, hydrogen bromide"], "series": [{"series": "on several surfaces: SnBr₄ binds at X–H and loses Br as HBr", "what_changes": "the surface", "here": "hydroxylated β-Ga₂O₃(010), with 5.8 terminal OH and 5.8 bridging OH per nm²"}, {"series": "on hydroxylated β-Ga₂O₃(010), with 5.8 terminal OH and 5.8 bridging OH per nm²: SnL₄ binds at O–H and loses L as HL", "what_changes": "the ligand L", "here": "Br"}], "method": {"slab": "The slab was cut from the bulk crystal, with 6 planes, of which the lowest 2 are held. Water was split on it, at places that were sought with the learned potential PET-MAD and ranked in r²SCAN+rVV10. Its back has the same ending, which is held too. The cell has r²SCAN+rVV10's own lattice constants. For this record DFT relaxed all but the 64 held atoms of the slab's 168 (Ga₄₈H₃₂O₈₈), in a periodic cell of 11.59 by 12.21 Å at 104° (1.37 nm²) that is 30 Å high.", "dft": "Plane-wave PAW DFT in our DFT code, with a cutoff of 540 eV (around which the plane waves fade out), the Γ point alone, Gaussian smearing of 0.01 eV and a dipole correction. Each gas is one molecule in a box, at the same cutoff. Structures were converged on r²SCAN+rVV10's own forces, to 0.03 eV/Å unless a doubt says otherwise, by our optimiser, in which a learned potential only chooses the next point. Each energy is then a single point with a search for lower electronic states, magnetic ones included. The values in HSE06-D3(BJ), rev-vdW-DF2, RPBE and ωB97M-V are such single points on r²SCAN+rVV10's structures, and not those methods' own minima or saddles. RPBE has no dispersion term, so can put a state that dispersion binds, as it does a large adsorbed molecule, far too high.", "search": "Paths were searched with the potential PET-MAD (PET-MAD-S 1.6, learned from r²SCAN without spin), with D3(BJ) added. From 32 choices of reacting atoms it relaxed 224 poses with the bonds half made, tried to climb from 43 of them to saddles, and drove the bonds from 20 other starts, and found 14 paths, repeats included. The choices were of these sorts: at an OH bonded to one Ga, with that group's own hydrogen; at an OH bonded to one Ga, with the proton of a neighbour, an OH bonded to one Ga; at an OH bonded to one Ga, with the proton of a neighbour, an OH bonded to two Ga; at an OH bonded to two Ga, with that group's own hydrogen, from a start that also touches an OH bonded to one Ga; at an OH bonded to one Ga, with that group's own hydrogen, from a start that also touches an OH bonded to two Ga. A second learned potential made 184 further searches for saddles and relaxed 200 poses of the adsorbed gas. 8 of the lowest paths were then tried in DFT. The record gives one that runs downhill from the gas if there is one, and otherwise the lowest, preferring those without side reactions. Each saddle has a negative curvature in DFT, and was followed down on both sides. A lower path, or another reaction altogether, may exist. Any barrier between the gas and the path's start wasn't searched for in DFT.", "zero_point_terms": "They are harmonic, from the vibrations of 8 atoms at and around the reacting bonds, with all the others held. Each is for r²SCAN+rVV10's own states, and needn't suit a method whose value is between others. ", "warnings": "The optimiser's points go through the program's interface for dynamics, which can warn of a trajectory's energy whenever the search jumps to an unrelated structure. A real change of electronic state at a given structure shows against its single point, and is then listed as a doubt."}, "known_errors": ["This sort of step missed our check against measurements. Against 4 measured apparent activation energies, of silanes with silica's OH and of water with Al–CH₃, with zero-point terms added, r²SCAN+rVV10 was off by 0.27 eV on average (31% of their mean size), and too low in 2. On the same structures the error was 0.26 eV (30%) in HSE06-D3(BJ), 0.28 eV (33%) in rev-vdW-DF2, 0.48 eV (56%) in RPBE. Of 5 differences over 0.3 eV between those cases, r²SCAN+rVV10 had the right sign in 3, and was off by 0.45 eV (55%) on average. One reference was measured in supercritical CO₂, and one is our slope through two measured rates. No barrier of a metal precursor, or on a nitride, was checked. As a rough test of energies, one molecule's ligand exchanges in r²SCAN+rVV10 released this share of a whole cycle's measured heat, which includes the film's condensation: 72% for Al₂O₃.", "In 97 random steps of this kind, searched with one potential, a second search with twice the tries found a path more than 0.1 eV lower, or one with no barrier, in 16, where barriers averaged 0.9 eV. Three slower ones hadn't ended, and neither search can find a mechanism that wasn't among its routes.", "On our structures, mostly of non-metals, VASP's single points repeated 133 of r²SCAN+rVV10's barriers to 0.008 eV on average (1% of their mean size), and 159 reaction energies to 0.012 eV (1%). A finer k-mesh moved such values by under 0.01 eV on average (under 1%), and by 0.17 eV at most.", "Energies are electronic ones, extrapolated to no smearing, with no zero-point, thermal or entropy terms and no spin–orbit coupling. They hold for this slab and coverage, and the slab's size wasn't varied for this case."], "doubts": ["Some of these results are doubtful; see the notes after them."], "reacting_bonds": {"site_and_mechanism": "at an OH bonded to one Ga, with that group's own hydrogen", "bonds_to_form": ["H163–Br170", "Sn169–O157"], "bonds_to_break": ["O157–H163"], "bonds_free_to_break_or_stay": ["Sn169–Br170"]}, "outcome": "Two saddles were found on the path. The path's largest rise is from intermediate 1 to the products apart.", "values": [{"quantity": "barrier"}, {"quantity": "saddle's energy from the gas"}, {"quantity": "reverse barrier, out of an earlier well"}, {"quantity": "largest rise", "definition": "Each method's own largest rise from one state to a later one, between the reactants and the products, among the states that it calculated. In r²SCAN+rVV10 it's from intermediate 1 to the products apart.", "eV": {"r²SCAN+rVV10": 1.63, "HSE06-D3(BJ)": 1.66, "rev-vdW-DF2": 1.43, "RPBE": 1.3, "ωB97M-V": 1.56}, "agreement": "The slab's 4 methods with dispersion span 0.23 eV, or 14% of r²SCAN+rVV10's value.", "zero_point_term_to_add_eV": {"r²SCAN+rVV10": -0.15}}, {"quantity": "adsorption energy", "definition": "The energy of the path's start less that of the reactants apart. It's negative where the gas binds, before it reacts. Only places near the reacting sites were searched.", "eV": {"r²SCAN+rVV10": -1.71, "HSE06-D3(BJ)": -1.77, "rev-vdW-DF2": -1.28, "RPBE": 0.11, "ωB97M-V": -1.63}, "agreement": "The slab's 4 methods with dispersion agree on the sign, and span 0.49 eV, or 29% of r²SCAN+rVV10's value. RPBE, without dispersion, has the opposite sign to r²SCAN+rVV10.", "zero_point_term_to_add_eV": {"r²SCAN+rVV10": 0.02}}, {"quantity": "reaction energy", "definition": "The energy of the products apart less that of the reactants apart. It's negative where the step releases energy. The surface after was relaxed from this path's end, and may not be in its lowest form.", "eV": {"r²SCAN+rVV10": -0.08, "HSE06-D3(BJ)": -0.12, "rev-vdW-DF2": 0.15, "RPBE": 1.06, "ωB97M-V": -0.09}, "agreement": "The slab's 4 methods with dispersion disagree on the sign, and span 0.27 eV. RPBE, without dispersion, has the opposite sign to r²SCAN+rVV10.", "zero_point_term_to_add_eV": {"r²SCAN+rVV10": -0.14}}, {"quantity": "reaction energy to the lowest product found", "definition": "The same equation's energy, to the lowest product of a separate search over sites and conformers, which a learned potential proposed and DFT relaxed. No path to that product was calculated. This case's series take this value. Its route or site, before it relaxed: at an OH bonded to two Ga, with that group's own hydrogen, from a start that also touches an OH bonded to one Ga. In it O135 is bonded to Ga109, Ga127 and Sn169; O155 is bonded to H161, Ga127 and Sn169; Sn169 is bonded to O135, O153, O155, Br171, Br173 and Br172.", "eV": {"r²SCAN+rVV10": -0.95, "HSE06-D3(BJ)": -0.96, "rev-vdW-DF2": -0.53, "RPBE": 0.73, "ωB97M-V": -1.01}, "agreement": "The slab's 4 methods with dispersion agree on the sign, and span 0.48 eV, or 51% of r²SCAN+rVV10's value. RPBE, without dispersion, has the opposite sign to r²SCAN+rVV10."}, {"quantity": "reaction energy before anything leaves", "definition": "The energy of the path's end less that of the reactants apart.", "eV": {"r²SCAN+rVV10": -0.58, "HSE06-D3(BJ)": -0.61, "rev-vdW-DF2": -0.26, "RPBE": 1.27, "ωB97M-V": -0.56}, "agreement": "The slab's 4 methods with dispersion agree on the sign, and span 0.35 eV, or 60% of r²SCAN+rVV10's value. RPBE, without dispersion, has the opposite sign to r²SCAN+rVV10.", "zero_point_term_to_add_eV": {"r²SCAN+rVV10": -0.1}}, {"quantity": "desorption energy of what leaves", "definition": "The energy of the products apart less that of the path's end. It includes the surface's relaxation afterwards, and no barrier to it was searched for.", "eV": {"r²SCAN+rVV10": 0.5, "HSE06-D3(BJ)": 0.49, "rev-vdW-DF2": 0.41, "RPBE": -0.21, "ωB97M-V": 0.47}, "agreement": "The slab's 4 methods with dispersion agree on the sign, and span 0.09 eV, or 18% of r²SCAN+rVV10's value. RPBE, without dispersion, has the opposite sign to r²SCAN+rVV10.", "zero_point_term_to_add_eV": {"r²SCAN+rVV10": -0.04}}], "notes": ["The first path began above the adsorbed complex, and had its top at -0.20 eV from the reactants apart in r²SCAN+rVV10. So the potential also drove the step's bonds from that complex, and DFT tried the lowest of those paths. This record gives the second path. The first's last energy is -0.03 eV."], "states": {"about": "All of these are r²SCAN+rVV10's, unless a key names another method. An atom's number is its place in the cell, and a bonded neighbour is any atom within about 1.3 times the sum of the covalent radii, which at a saddle can be a mere contact. Energies count from the surface before the step, with any arriving gas far away. An imaginary wavenumber is from DFT's curvature along a direction that the optimiser's model gave, so its size is a lower limit. Stiff vibrations are the harmonic ones above 1300 cm⁻¹, of the atoms around the reacting bonds alone. A slab's gap and edges are those of the whole thin slab at its k-points, surface states and underside included, so they aren't the material's own. Where a molecule has no bound empty level, its LUMO is a state of its box. The dipole is the whole cell's, and is positive where its positive end is on top.", "in_order": [{"state": "the surface before the step", "is": "a minimum", "lengths_Å": {"O157–H163": 0.97}, "stiff_vibrations_per_cm": [3590], "bonded_neighbours_Å": {"O157": "H163 0.97, Ga141 1.81", "H163": "O157 0.97"}, "bader_charges_e": {"O157": -1.27, "H163": 0.62}, "gap_eV": {"r²SCAN+rVV10": 3.46, "HSE06-D3(BJ)": 4.69}, "band_edges_from_the_vacuum_eV": {"r²SCAN+rVV10": {"highest_filled": -6.92, "lowest_empty": -3.46}, "HSE06-D3(BJ)": {"highest_filled": -7.78, "lowest_empty": -3.09}}, "dipole_e_Å": -0.04}, {"state": "the arriving gas", "is": "a molecule of SnBr₄", "lengths_Å": {"Sn169–Br170": 2.45}, "bonded_neighbours_Å": {"Sn169": "Br171 2.45, Br172 2.45, Br173 2.45, Br170 2.45", "Br170": "Sn169 2.45"}, "bader_charges_e": {"Sn169": 1.76, "Br170": -0.44}, "homo_lumo_gap_eV": {"r²SCAN+rVV10": 3.82, "HSE06-D3(BJ)": 4.64}}, {"state": "the path's start", "is": "a minimum", "energy_eV": -1.71, "lengths_Å": {"H163–Br170": 3.2, "Sn169–O157": 2.16, "O157–H163": 1.0, "Sn169–Br170": 2.65}, "stiff_vibrations_per_cm": [3110], "bonded_neighbours_Å": {"O157": "H163 1.00, Ga141 1.83, Sn169 2.16", "H163": "O157 1.00", "Sn169": "O160 2.16, O157 2.16, Br171 2.51, Br172 2.51, Br170 2.65, Br173 2.65", "Br170": "Sn169 2.65"}, "bader_charges_e": {"O157": -1.31, "H163": 0.65, "Sn169": 2.06, "Br170": -0.58, "sum over the atoms from the gas": -0.08}, "gap_eV": {"r²SCAN+rVV10": 2.52, "HSE06-D3(BJ)": 3.39}, "dipole_e_Å": -1.13, "other_bonds_since_the_reactants": "O160–Sn169 formed"}, {"state": "saddle 1", "is": "a saddle", "energy_eV": -1.4, "lengths_Å": {"H163–Br170": 3.43, "Sn169–O157": 2.09, "O157–H163": 1.02, "Sn169–Br170": 3.23}, "angles_deg": {"O157–H163–Br170": 82, "Sn169–Br170–H163": 47, "H163–O157–Sn169": 113, "Br170–Sn169–O157": 77}, "imaginary_wavenumber_per_cm": 61, "stiff_vibrations_per_cm": [2777], "bonded_neighbours_Å": {"O157": "H163 1.02, Ga141 1.85, Sn169 2.09", "H163": "O157 1.02", "Sn169": "O157 2.09, O160 2.15, Br172 2.50, Br171 2.50, Br173 2.53", "Br170": "none"}, "bader_charges_e": {"O157": -1.3, "H163": 0.66, "Sn169": 2.06, "Br170": -0.66}, "gap_eV": {"r²SCAN+rVV10": 2.54, "HSE06-D3(BJ)": 3.39}, "dipole_e_Å": -0.9, "other_bonds_since_the_reactants": "O160–Sn169 formed"}, {"state": "intermediate 1", "is": "a minimum", "energy_eV": -1.71, "lengths_Å": {"H163–Br170": 3.84, "Sn169–O157": 2.07, "O157–H163": 1.02, "Sn169–Br170": 4.98}, "stiff_vibrations_per_cm": [2798], "bonded_neighbours_Å": {"O157": "H163 1.02, Ga141 1.87, Sn169 2.07", "H163": "O157 1.02", "Sn169": "O157 2.07, O160 2.10, Br171 2.45, Br173 2.51, Br172 2.56", "Br170": "Ga128 2.52"}, "bader_charges_e": {"O157": -1.29, "H163": 0.66, "Sn169": 2.08, "Br170": -0.65}, "gap_eV": {"r²SCAN+rVV10": 2.59, "HSE06-D3(BJ)": 3.42}, "dipole_e_Å": -0.53, "other_bonds_since_the_reactants": "Ga128–Br170 and O160–Sn169 formed"}, {"state": "saddle 2", "is": "a saddle", "energy_eV": -0.57, "lengths_Å": {"H163–Br170": 1.47, "Sn169–O157": 2.01, "O157–H163": 1.78, "Sn169–Br170": 4.13}, "angles_deg": {"O157–H163–Br170": 160, "Sn169–Br170–H163": 35, "H163–O157–Sn169": 107, "Br170–Sn169–O157": 49}, "imaginary_wavenumber_per_cm": 50, "stiff_vibrations_per_cm": [1985], "bonded_neighbours_Å": {"O157": "Ga141 1.83, Sn169 2.01", "H163": "Br170 1.47", "Sn169": "O157 2.01, O160 2.14, Br171 2.46, Br173 2.53, Br172 2.59", "Br170": "H163 1.47"}, "bader_charges_e": {"O157": -1.26, "H163": 0.27, "Sn169": 2.08, "Br170": -0.29}, "gap_eV": {"r²SCAN+rVV10": 3.1, "HSE06-D3(BJ)": 3.99}, "dipole_e_Å": -0.66, "other_bonds_since_the_reactants": "O160–Sn169 formed"}, {"state": "the path's end", "is": "a minimum", "energy_eV": -0.58, "lengths_Å": {"H163–Br170": 1.44, "Sn169–O157": 2.0, "O157–H163": 2.27, "Sn169–Br170": 4.47}, "stiff_vibrations_per_cm": [2433], "bonded_neighbours_Å": {"O157": "Ga141 1.83, Sn169 2.00", "H163": "Br170 1.44", "Sn169": "O157 2.00, O160 2.14, Br171 2.46, Br173 2.52, Br172 2.60", "Br170": "H163 1.44"}, "bader_charges_e": {"O157": -1.27, "H163": 0.21, "Sn169": 2.08, "Br170": -0.18}, "gap_eV": {"r²SCAN+rVV10": 3.12, "HSE06-D3(BJ)": 4.02}, "dipole_e_Å": -0.61, "other_bonds_since_the_reactants": "O160–Sn169 formed"}, {"state": "the surface after the step", "is": "a minimum", "lengths_Å": {"Sn169–O157": 1.98}, "bonded_neighbours_Å": {"O157": "Ga141 1.81, Sn169 1.98", "Sn169": "O157 1.98, O160 2.15, Br171 2.47, Br173 2.52, Br172 2.59"}, "bader_charges_e": {"O157": -1.27, "Sn169": 2.08}, "gap_eV": {"r²SCAN+rVV10": 3.05, "HSE06-D3(BJ)": 3.95}, "band_edges_from_the_vacuum_eV": {"r²SCAN+rVV10": {"highest_filled": -7.3, "lowest_empty": -4.25}, "HSE06-D3(BJ)": {"highest_filled": -7.86, "lowest_empty": -3.91}}, "dipole_e_Å": -0.61, "other_bonds_since_the_reactants": "O160–Sn169 formed"}, {"state": "the leaving gas", "is": "a molecule of HBr", "lengths_Å": {"H163–Br170": 1.42}, "stiff_vibrations_per_cm": [2637], "bonded_neighbours_Å": {"H163": "Br170 1.42", "Br170": "H163 1.42"}, "bader_charges_e": {"H163": 0.13, "Br170": -0.13}, "homo_lumo_gap_eV": {"r²SCAN+rVV10": 6.8, "HSE06-D3(BJ)": 7.32}}]}, "structures": {"about": "Positions in Å of the reacting groups and the atoms that hold them, with the vacuum along +z. The slab is periodic in its plane, so two bonded atoms may be printed a cell apart. The minima and saddles are r²SCAN+rVV10's.", "the path's start": "Ga141 1.37 12.99 15.77; O157 1.49 12.14 17.39; O160 4.27 11.58 17.37; H163 0.56 11.90 17.65; Sn169 2.89 11.86 19.01; Br170 2.15 9.33 18.71; Br171 4.78 11.30 20.56; Br172 1.01 12.41 20.58; Br173 3.62 14.39 18.71", "saddle 1": "Ga141 1.33 12.93 15.78; O157 1.33 11.96 17.36; O160 4.08 11.48 17.38; H163 0.35 11.79 17.57; Sn169 2.61 11.51 18.95; Br170 1.51 8.61 18.08; Br171 4.25 10.13 20.24; Br172 0.63 11.46 20.49; Br173 3.33 13.91 19.33", "saddle 2": "Ga141 1.33 12.85 15.80; O157 1.70 11.82 17.26; O160 4.45 11.63 17.41; H163 1.09 10.34 18.03; Sn169 2.98 12.67 18.56; Br170 1.09 8.99 18.62; Br171 3.50 11.30 20.54; Br172 0.94 13.99 19.46; Br173 4.45 14.72 18.62", "the path's end": "Ga141 1.33 12.86 15.78; O157 1.69 11.79 17.21; O160 4.45 11.61 17.41; H163 0.93 9.83 18.08; Sn169 2.93 12.59 18.55; Br170 1.19 8.48 18.49; Br171 3.30 11.10 20.47; Br172 0.88 13.94 19.41; Br173 4.43 14.62 18.71"}, "notes_on_the_results": {"doubts": ["This path's product lies 0.9 eV above the lowest that was found in r²SCAN+rVV10, so the rise to it is this path's alone, and the step's may be far lower."]}, "run_times": ["search for the step's paths with the learned potential PET-MAD and D3(BJ) (173 atoms): 8,381 s on 16 vCPUs (AMD EPYC).", "first guesses at the step's saddles with the learned potential PET-MAD and D3(BJ) (173 atoms): 754 s on 16 vCPUs (AMD EPYC).", "searches for saddles and their ends with a learned potential, and not DFT, 3 runs (173 atoms): 63 to 493 s each on one shared H100.", "turning groups about their bonds, with no energies: 3 s on 4 vCPUs (Intel Xeon).", "relaxations with a learned potential, and not DFT, 2 runs (171 to 173 atoms): 35 to 47 s each on one shared H100.", "checks of the proposed structures with the learned potential PET-MAD and D3(BJ), 2 runs (173 atoms): 44 to 445 s each on 8 vCPUs (AMD EPYC, Intel Xeon).", "r²SCAN+rVV10 relaxation in our DFT code, with the learned potential PET-MAD choosing the steps, 11 runs (168 to 173 atoms): 45 to 138 s each on 16 vCPUs (AMD EPYC, AMD EPYC 9755, Intel Xeon).", "r²SCAN+rVV10 single point in our DFT code, with a search for lower electronic states, 21 runs (168 to 173 atoms): 72 to 345 s each on 16 vCPUs (AMD EPYC, AMD EPYC 9755, Intel Xeon, Intel Xeon 6975P-C).", "r²SCAN+rVV10 relaxation of a molecule in our DFT code, with the learned potential PET-MAD choosing the steps, 3 runs (2 to 5 atoms): 16 to 21 s each on 8 vCPUs (AMD EPYC, AMD EPYC 9755).", "r²SCAN+rVV10 single point of a molecule in our DFT code, with a search for lower electronic states, 3 runs (2 to 5 atoms): 19 to 36 s each on 8 vCPUs (AMD EPYC, AMD EPYC 9755).", "r²SCAN+rVV10 search for saddles and their ends in our DFT code, with the learned potential PET-MAD choosing the steps, 4 runs (173 atoms): 819 to 6,196 s each on 16 vCPUs (AMD EPYC, AMD EPYC 9755).", "search for the lowest product with the learned potential PET-MAD and D3(BJ) (173 atoms): 694 s on 16 vCPUs (Intel Xeon).", "relaxations with the learned potential PET-MAD and D3(BJ) (171 atoms): 151 s on 16 vCPUs (Intel Xeon).", "rev-vdW-DF2 single point in our DFT code, with a search for lower electronic states, 3 runs (168 to 173 atoms): 69 to 85 s each on 16 vCPUs (AMD EPYC).", "RPBE single point in our DFT code, with a search for lower electronic states, 3 runs (168 to 173 atoms): 55 to 68 s each on 16 vCPUs (AMD EPYC, Intel Xeon).", "HSE06-D3(BJ) single point in our DFT code, with a search for lower electronic states, 2 runs (171 to 173 atoms): 19 to 21 s each on one H100.", "ωB97M-V single point in our DFT code, with a search for lower electronic states, 2 runs (171 to 173 atoms): 42 to 66 s each on one H100.", "rev-vdW-DF2 single point of a molecule in our DFT code, with a search for lower electronic states, 3 runs (2 to 5 atoms): 20 to 34 s each on 8 vCPUs (AMD EPYC, AMD EPYC 9755, Intel Xeon).", "RPBE single point of a molecule in our DFT code, with a search for lower electronic states, 3 runs (2 to 5 atoms): 10 to 24 s each on 8 vCPUs (AMD EPYC, AMD EPYC 9755, Intel Xeon).", "HSE06-D3(BJ) single point of a molecule in our DFT code, with a search for lower electronic states (5 atoms): 36 s on 16 vCPUs (Intel Xeon).", "ωB97M-V single point of a molecule in our DFT code, with a search for lower electronic states (5 atoms): 47 s on 16 vCPUs (Intel Xeon).", "HSE06-D3(BJ) single point of a molecule in our DFT code, with a search for lower electronic states, 2 runs (2 atoms): 23 to 32 s each on 8 vCPUs (AMD EPYC 9755, Intel Xeon).", "ωB97M-V single point of a molecule in our DFT code, with a search for lower electronic states, 2 runs (2 atoms): 56 to 58 s each on 8 vCPUs (AMD EPYC 9755, Intel Xeon).", "HSE06-D3(BJ) single point in our DFT code, with a search for lower electronic states (168 atoms): 19 s on one H200.", "ωB97M-V single point in our DFT code, with a search for lower electronic states (168 atoms): 32 s on one H200.", "rev-vdW-DF2 single points on 5 structures in our DFT code, with a search for lower electronic states (173 atoms): 364 s on 16 vCPUs (AMD EPYC).", "RPBE single points on 5 structures in our DFT code, with a search for lower electronic states (173 atoms): 869 s on 16 vCPUs (Intel Xeon).", "HSE06-D3(BJ) single points on 5 structures in our DFT code, with a search for lower electronic states (173 atoms): 179 s on one H100.", "ωB97M-V single points on 5 structures in our DFT code, with a search for lower electronic states (173 atoms): 306 s on one H100.", "r²SCAN+rVV10 force constants by finite differences in our DFT code, 14 runs (168 to 173 atoms): 181 to 1,441 s each on 16 vCPUs (AMD EPYC, AMD EPYC 9755, Intel Xeon, Intel Xeon 6975P-C).", "r²SCAN+rVV10 force constants by finite differences in our DFT code, 3 runs (2 to 5 atoms): 40 to 185 s each on 8 vCPUs (AMD EPYC, AMD EPYC 9755, Intel Xeon).", "search for paths from the adsorbed complex with the learned potential PET-MAD and D3(BJ) (173 atoms): 2,802 s on 8 vCPUs (AMD EPYC 9755).", "r²SCAN+rVV10 search for a saddle in our DFT code, with the learned potential PET-MAD choosing the steps (173 atoms): 225 s on 16 vCPUs (AMD EPYC 9755).", "rev-vdW-DF2 single points on 6 structures in our DFT code, with a search for lower electronic states (173 atoms): 837 s on 16 vCPUs (AMD EPYC 9755).", "RPBE single points on 6 structures in our DFT code, with a search for lower electronic states (173 atoms): 593 s on 16 vCPUs (AMD EPYC 9755).", "HSE06-D3(BJ) single points on 6 structures in our DFT code, with a search for lower electronic states (173 atoms): 103 s on one H100.", "ωB97M-V single points on 6 structures in our DFT code, with a search for lower electronic states (173 atoms): 244 s on one H100."]}